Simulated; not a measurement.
{"formula": "Sc2TeSe", "space_group": "P-6m2", "property": "plasma frequency and Fermi velocity", "method": {"name": "r²SCAN", "program": "The DFT code and BoltzTraP2 26.3.1", "known_error": "In our tests on 28 metals, its plasma frequencies missed the measured ones by 13% in the median and were mostly too high, most of all in the magnets Fe and FeSn, at 1.7 and 2.6 times the measured."}, "notes": ["BoltzTraP2 interpolated the bands from 198 irreducible k-points. The sums over the Fermi surface are at 300 K, without spin–orbit coupling. The plasma frequency is Drude's, unscreened. All electrons are taken to have one mean free path λ, which isn't calculated. Correlations that make electrons heavier are left out."], "caution": "The crystal's structure or ground state is in some doubt; see the notes after the results.", "values": {"plasma_frequency_eV": 2.77, "rms_fermi_velocity_1e5_m_per_s": 3.49, "resistivity_times_mean_free_path_1e-16_ohm_m2": 23.5, "lowest_plasma_frequency_eV": 2.62, "highest_plasma_frequency_eV": 3.04, "resistivity_times_mean_free_path_along_best_axis_1e-16_ohm_m2": 18.6, "resistivity_times_mean_free_path_along_worst_axis_1e-16_ohm_m2": 27.1}, "structure": {"cell": {"a": 3.957, "c": 6.813}, "sites": [["Sc", "2g", 0, 0, 0.2673], ["Te", "1c", "1/3", "2/3", 0], ["Se", "1f", "2/3", "1/3", 0.5]], "relaxed_in": "r²SCAN", "starting_structure": "a calculated one from the Open Quantum Materials Database"}, "ground_state": {"method": "r²SCAN", "program": "dft", "energy_above_hull_meV_per_atom": 66, "magnetic_order": "none"}, "notes_on_the_results": {"notes": ["The plasma frequency is 2.62 eV in the ab plane and 3.04 along c, with a root mean square of 2.77. On their own k-mesh, these sums have 0.56 states per eV and atom at the Fermi level.", "The resistivity times λ is 27.1 × 10⁻¹⁶ Ω m² in the ab plane and 18.6 along c, with a harmonic mean of 23.5.", "The remaining notes are on the crystal's structure and ground state.", "The crystal lies 66 meV per atom above another structure of this formula, one built by analogy with a form of Sc₂CTe, in space group P6_3/mmc."]}, "run_times": {"this_property": ["r²SCAN single point with band energies, 3 runs (4 atoms, 600 k-points): from 13 s (bands at 76 k-points) to 21 s (bands at 320 k-points) on 4 vCPUs (AMD EPYC), summing to 50 s.", "BoltzTraP2, band interpolation and Boltzmann transport, 2 runs (4 atoms, 5 bands): 4 s (76 irreducible k-points) and 4 s (198 irreducible k-points) on 4 vCPUs (AMD EPYC).", "Together these used 3.9 vCPU-minutes."]}}